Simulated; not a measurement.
{"step": "CH2CH(CH)O* + O* → CH2CH(C)O* + OH*", "face": "Mo(321)", "about": "Part of a network of reactions for the thermal atomic layer deposition of Mo on itself. The slab was cut from the crystal at rev-vdW-DF2's lattice (a = 3.149 Å), and is 8.2 Å thick, with its lowest 45% of atoms held. It has narrow (110) terraces, between close-packed steps. In rev-vdW-DF2's tests of this slab with Cl, CO and an adatom, a finer k-mesh than the energies' moved an energy of adsorption by up to 0.02 eV (0.9%), a wider cell (where the site was the same) by 0.010 eV (0.5%), and more held layers by 0.007 eV (0.4%), where the percentages are of those energies' mean size.", "method": "Plane-wave PAW DFT in our DFT code. rev-vdW-DF2 made the structures and vibrations, from starts that learned potentials proposed, and r²SCAN+rVV10, optB88-vdW and RPBE are single points on those structures. optB88-vdW is close kin to rev-vdW-DF2, so their agreement shows little, and RPBE has no dispersion, so it binds large fragments too weakly. A star marks what is adsorbed. Each fragment is alone in its cell on a clean face, where a film that grows is crowded and rough. Energies are electronic, with no zero-point energy unless they say so. The slab is Mo66, with its lowest 30 atoms held, in a cell of 1.11 nm² by 25 Å, with a dipole correction. Its k-mesh is 2×2 shifted for structures and 3×3 for energies, which are extrapolated from a Gaussian smearing of 0.2 eV. Each energy had a search for lower electronic states. rev-vdW-DF2's also tested for a magnet, and the other methods have spin only where it found one. Wavenumbers are with the slab held still, so by the reduced mass the stretch of a bond to one of its atoms is too low, by up to about half where that atom is much the lighter. Reactants and products are each at their lowest found, and apart, from runs that aren't among those timed here. Atoms count as bonded within 1.22 times the sum of their covalent radii plus 0.1 Å, and hollows of different stacking aren't told apart.", "search": "The learned potential PET-MAD began 18 scans and 40 guesses with the bonds half made, and refined the lowest, which it also tried at 24 other places. Another learned potential climbed from 32 copies of the lowest tops. DFT tried 3 of the lowest paths, and a lower one may exist. Moves between sites and conformers are taken to be faster than the step. One calculator jumped between all these structures, which is the likely cause of any warning on its trajectory's energy.", "known_errors": ["Against 15 barriers of small molecules on Ru, Rh, Ir and NiAl, derived from measurements (three are those of functionals that match molecular beams, one of them RPBE), the mean absolute error was 0.41 eV (46% of the mean size) in rev-vdW-DF2, 0.50 (55%) in r²SCAN+rVV10, 0.35 (39%) in optB88-vdW and 0.16 (18%) in RPBE. On average rev-vdW-DF2 put the 7 from the gas 0.56 eV (77%) too low, the 5 splittings on the surface 0.29 eV (31%) too low and the 3 recombinations 0.28 eV (22%) too high. In rev-vdW-DF2, 29 differences between them of over 0.2 eV (0.87 on average) were 58% off, and 86% had the right sign. So rev-vdW-DF2 missed our pass mark (0.2 eV and 25%, with differences under 50% off and 85% right in sign). RPBE met it. Trends between faces are barely tested. No measured case had a halogen, a precursor or a large ligand, or was on Mo or a silicide.", "A random 162 steps were searched again on PET-MAD alone, about three times as hard and from another seed. In rev-vdW-DF2 its top was over 0.1 eV lower (about 14% of a typical barrier) in 24, and that much higher in 11. Only 10 of the lower ones were converged saddles that lead to the products, and those were at most 0.5 eV lower.", "As a test of the program alone, VASP made r²SCAN+rVV10 single points on the same structures for 1099 steps of smaller fragments without spin. Its barriers differed from our DFT code's by a mean 0.004 eV (0.6% of their mean size), and by at most 0.03."], "outcome": "The top is a saddle that was converged on DFT's forces, with a negative curvature along its mode. DFT relaxations from its two sides gave the structures before and after it. Those could stop at 0.05 eV/Å, so either may be a shelf and no true minimum.", "top_above_the_reactants_eV": {"rev-vdW-DF2": 1.44, "r²SCAN+rVV10": 1.49, "optB88-vdW": 1.52, "RPBE": 1.36, "range": "0.16 eV, 11% of their mean size (0.08 eV without RPBE)"}, "reaction_energy_eV": {"rev-vdW-DF2": 0.1, "r²SCAN+rVV10": 0.05, "optB88-vdW": 0.13, "RPBE": -0.28, "range": "0.41 eV, 293% of their mean size (0.08 eV without RPBE)", "signs": "differ, but only by RPBE's"}, "rates": {"about": "By transition-state theory, at kT/h over the highest in free energy of the top and the two sides, with no tunnelling, diffusion or count of equivalent paths. Where two fragments meet, a constant is per site, and is to be multiplied by both coverages. The adsorbate's atoms vibrate harmonically on a rigid slab, with imaginary modes and those under 50 cm⁻¹ raised to that, which understates the entropy of what is loosely bound.", "°C": [200, 300, 400], "forward": {"rev-vdW-DF2_zero_point_change_to_the_top_eV": -0.16, "rev-vdW-DF2_prefactor_over_the_top_at_300_°C_per_s": "1.7e+13", "log10_rate_constant_per_s": {"rev-vdW-DF2": [-0.4, 2.0, 3.8], "r²SCAN+rVV10": [-1.0, 1.6, 3.4], "optB88-vdW": [-1.3, 1.3, 3.2], "RPBE": [0.4, 2.7, 4.3], "range": [1.7, 1.4, 1.1], "range_without_RPBE": [0.9, 0.7, 0.6]}}, "backward": {"rev-vdW-DF2_zero_point_change_to_the_top_eV": -0.15, "rev-vdW-DF2_prefactor_over_the_top_at_300_°C_per_s": "4.1e+12", "log10_rate_constant_per_s": {"rev-vdW-DF2": [-0.1, 2.2, 3.7], "r²SCAN+rVV10": [-1.2, 1.2, 2.9], "optB88-vdW": [-0.6, 1.7, 3.3], "RPBE": [-3.3, -0.5, 1.5], "range": [3.2, 2.7, 2.2], "range_without_RPBE": [1.1, 1.0, 0.8]}}}, "in_rev-vdW-DF2": {"apart": {"CH2CH(CH)O*": "C to 3 Mo; C to 2 Mo; O to 3 Mo", "O*": "O to 3 Mo", "CH2CH(C)O*": "C to 4 Mo; C to 1 Mo; C to 2 Mo; O to 2 Mo", "OH*": "O to 2 Mo"}, "along_the_path": {"before": {"eV_against_the_top_on_the_structures_mesh": -1.19, "parting_C1–H2_Å": 1.17, "forming_H2–O9_Å": 2.44, "bonded": "C to 3 Mo; H to 1 Mo; C to 1 Mo (×2); O to 2 Mo; O to 3 Mo"}, "top": {"eV_against_the_top_on_the_structures_mesh": 0.0, "parting_C1–H2_Å": 1.59, "forming_H2–O9_Å": 1.25, "bonded": "C to 3 Mo; H to 1 Mo; C to 2 Mo; O to 2 Mo; O to 3 Mo"}, "after": {"eV_against_the_top_on_the_structures_mesh": -1.31, "parting_C1–H2_Å": 4.9, "forming_H2–O9_Å": 0.97, "bonded": "C to 4 Mo; C to 1 Mo; C to 2 Mo; O to 2 Mo (×2)"}}, "at_the_top": {"bonds_to_the_slab_Å": {"C1–Mo(s)": [2.14, 2.18, 2.25], "H2–Mo(s)": [1.98], "C5–Mo(s)": [2.29, 2.66], "O8–Mo(s)": [2.05, 2.15], "O9–Mo(s)": [2.11, 2.13, 2.26]}, "own_bonds_Å": {"C1–C3": 1.52, "C3–H4": 1.11, "C3–C5": 1.54, "C5–H6": 1.11, "C5–H7": 1.11, "C3–O8": 1.5, "H2–O9": 1.25}, "bader_charge_e": -2.66, "bader_charges_e": {"C1": -0.93, "H2": 0.38, "C3": 0.4, "H4": 0.03, "C5": -0.4, "H6": -0.0, "H7": 0.0, "O8": -1.03, "O9": -1.12}, "work_function_eV": {"clean": 4.45, "with_it": 4.39}, "d_band_centre_of_the_bonded_atoms_when_clean_eV": -0.18, "largest_move_of_a_slab_atom_Å": 0.13, "wavenumbers_cm-1": "1482i 128 205 251 292 304 340 390 404 423 446 513 530 606 695 809 889 967 975 1047 1178 1228 1340 1483 2816 2867 2895", "structure_Å": "C1 0.00 0.00 0.41; H2 0.48 1.35 1.10; C3 -0.28 -1.04 1.48; H4 -0.18 -0.63 2.50; C5 0.56 -2.30 1.22; H6 1.62 -2.06 1.01; H7 0.59 -2.97 2.11; O8 -1.67 -1.61 1.44; O9 0.98 2.49 1.14; Mo(s) -1.14 -0.52 -1.45; Mo(s) -0.27 1.89 -0.65; Mo(s) 1.82 -0.06 -0.70; Mo(s) 0.86 -2.50 -1.41; Mo(s) -1.20 -3.19 0.06; Mo(s) -3.16 -1.30 0.07; Mo(s) 2.75 2.25 0.02; Mo(s) 0.72 4.31 0.05"}}, "run_times": ["a search for a fragment's poses with the learned potential PET-MAD (74 atoms): 324 s on 16 vCPUs (AMD EPYC).", "a search for a step's saddles with the learned potential PET-MAD (75 atoms): 949 s on 16 vCPUs (AMD EPYC).", "rev-vdW-DF2 search for a saddle and its ends in our DFT code, with the learned potential PET-MAD choosing the steps (75 atoms): 816 s on 16 vCPUs (AMD EPYC).", "rev-vdW-DF2 relaxation of a slab in our DFT code (66 atoms): 29 s on 16 vCPUs (AMD EPYC).", "rev-vdW-DF2 single point on a slab in our DFT code, with a search for lower electronic states, 3 runs (66 to 75 atoms): 16 to 370 s each on 16 vCPUs (AMD EPYC).", "r²SCAN+rVV10 single point on a slab in our DFT code, with a search for lower electronic states, 2 runs (66 to 75 atoms): 117 to 201 s each on 16 vCPUs (AMD EPYC).", "optB88-vdW single point on a slab in our DFT code, with a search for lower electronic states, 2 runs (66 to 75 atoms): 36 to 55 s each on 16 vCPUs (AMD EPYC).", "RPBE single point on a slab in our DFT code, with a search for lower electronic states, 2 runs (66 to 75 atoms): 34 to 50 s each on 16 vCPUs (AMD EPYC).", "searches for saddles and their ends with a learned potential, and not DFT (75 atoms): 20 s on one shared H100.", "rev-vdW-DF2 force constants of an adsorbate by finite differences in our DFT code, 2 runs (75 atoms): 322 to 855 s each on 16 vCPUs (AMD EPYC, Intel Xeon)."]}